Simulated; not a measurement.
{"formula": "ZnSb2O6", "space_group": "P4_2/mnm", "property": "relaxed structure and ground state", "method": {"name": "r²SCAN+D4", "program": "dft", "in_general": "The crystal is relaxed with density functional theory in a plane-wave PAW code, using r²SCAN+D4, with spin. That is r²SCAN, a meta-GGA functional, with the D4 correction for dispersion forces. DFT starts from a learned potential's guess (PET-MAD or PET-OMat) where that lies near the starting structure, and from the starting structure too where the guess goes far. A few collinear magnetic orders are tried wherever a moment survives, and the relaxation keeps the starting symmetry unless such an order lowers it. All this is at 0 K, for perfectly ordered crystals, without zero-point energy, spin–orbit coupling or a Hubbard U. D4 adds an attraction between pairs of atoms, whose strength goes by their elements, their numbers of neighbours and their estimated charges, and a term for triples. For many elements the pairs' strength can change abruptly with the number of neighbours, which put steps of up to 40 meV per atom in the energies of their measured crystals as we scaled the cells. Such steps turned up with Be, Na, Mg, K, Ca, Cr, Mn, Fe, Co, Ni, Rb, Sr, Tc, Ru, Pd, In, Sn, Cs, Ba, Eu, Re, Os, Tl and Pb, though seldom with some of them. Smaller ones, of up to about 7 meV per atom, also turned up with some of the other elements, most often Mo and W."}, "structure": {"cell": {"a": 4.668, "c": 9.279}, "sites": [["Zn", "2a", 0, 0, 0], ["Sb", "4e", 0, 0, 0.3323], ["O", "4f", 0.3107, 0.3107, 0], ["O", "8j", 0.3007, 0.3007, 0.3269]], "relaxed_in": "r²SCAN+D4", "starting_structure": "a measured one from the Crystallography Open Database", "before_relaxation": {"space_group": "P4_2/mnm", "cell": {"a": 4.664, "c": 9.263}, "sites": [["Zn", "2a", 0, 0, 0], ["Sb", "4e", 0, 0, 0.3322], ["O", "4f", 0.315, 0.315, 0], ["O", "8j", 0.304, 0.304, 0.325]]}}, "values": {"volume_Å3_per_atom": 11.23, "density_g_per_cm3": 6.65, "formation_energy_eV_per_atom": -1.66, "band_gap_eV": 1.7, "least_direct_gap_eV": 1.74, "magnetic_order": "none"}, "measured": ["Measured at an unlisted temperature: a = 4.664 Å and c = 9.263 Å (Ercit et al., The Canadian Mineralogist, 2002; COD 9004697). The relaxed volume is 0.3% larger. In the measured cell, the relaxed fractional coordinates put every atom within 0.03 Å of its measured place."], "notes_on_the_results": {"notes": ["Relaxed ZnSb₂O₆: space group P4_2/mnm, 18 atoms in the primitive cell, 11.23 Å³ per atom, 6.65 g/cm³", "Neighbours: Zn has 6 O (2 at 2.05 and 4 at 2.08 Å) [ZnO₆ octahedron, angles 79 to 101°]. Sb has 6 O (2 at 1.98, 2 at 1.99 and 2 at 2.00 Å) [SbO₆ octahedron, angles 78 to 100°]. O1 has 2 Sb at 2.00 Å and 1 Zn at 2.05 Å. O2 has 2 Sb at 1.98 and 1.99 Å and 1 Zn at 2.08 Å. The shortest Zn–Sb distance is 3.08 Å and Sb–Sb 3.11 Å.", "Formation energy: −1.660 eV per atom, from hcp Zn (space group P6_3/mmc), rhombohedral Sb (space group R-3m) and O₂ molecules.", "Magnetism: no moments survive from a start with parallel spins.", "Band gap (r²SCAN+D4): 1.70 eV, indirect, from a point near k = (0.43, 0, 0) to Γ. The least direct gap is 1.74 eV, at Γ. Here k is in the reciprocal axes of the conventional cell."]}, "run_times": {"this_calculation": ["r²SCAN+D4 single point, 2 runs (18 atoms): 16 s (192 k-points) and 18 s (75 k-points, spin-polarised) on 4 vCPUs (Intel Xeon).", "r²SCAN+D4 relaxation (18 atoms, 75 k-points, 6 steps): 11 s on 4 vCPUs (AMD EPYC).", "r²SCAN+D4 single point with band energies (18 atoms, 75 k-points, bands at 59 k-points): 10 s on 16 vCPUs (AMD EPYC).", "r²SCAN+D4 single point with band energies (18 atoms, 75 k-points, bands at 15 k-points): 9 s on 4 vCPUs (Intel Xeon).", "Together these used 6.3 vCPU-minutes."]}}